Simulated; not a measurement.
{"formula": "ZrCo4Si2", "space_group": "P4_2/mnm", "property": "plasma frequency and Fermi velocity", "method": {"name": "r²SCAN", "program": "The DFT code and BoltzTraP2 26.3.1", "known_error": "In our tests on 28 metals, its plasma frequencies missed the measured ones by 13% in the median and were mostly too high, most of all in the magnets Fe and FeSn, at 1.7 and 2.6 times the measured."}, "notes": ["BoltzTraP2 interpolated the bands from 768 irreducible k-points. The sums over the Fermi surface are at 300 K, without spin–orbit coupling. The plasma frequency is Drude's, unscreened. All electrons are taken to have one mean free path λ, which isn't calculated. Correlations that make electrons heavier are left out.", "These are the figures of the magnetic order that is given, and can change much with that order.", "The remaining notes are on the crystal's structure and ground state.", "r²SCAN puts the magnetic metals Cr, Fe and Co too low in energy beside many of their compounds, so one that has been made can seem unstable, most of all where that element is among its competing phases.", "r²SCAN can give a metal moments that are too large, or that the real one lacks, and can choose the wrong order."], "values": {"plasma_frequency_eV": 3.29, "rms_fermi_velocity_1e5_m_per_s": 2.68, "resistivity_times_mean_free_path_1e-16_ohm_m2": 14.6, "lowest_plasma_frequency_eV": 3.26, "highest_plasma_frequency_eV": 3.35, "resistivity_times_mean_free_path_along_best_axis_1e-16_ohm_m2": 14.5, "resistivity_times_mean_free_path_along_worst_axis_1e-16_ohm_m2": 14.7, "spin_polarisation_of_current_percent": 54}, "structure": {"cell": {"a": 6.867, "c": 3.751}, "sites": [["Zr", "2a", 0, 0, 0], ["Co", "8i", 0.1515, 0.5919, 0], ["Si", "4f", 0.2848, 0.2848, 0]], "relaxed_in": "r²SCAN", "starting_structure": "a calculated one from the Alexandria database"}, "ground_state": {"method": "r²SCAN", "program": "dft", "energy_above_hull_meV_per_atom": 54, "magnetic_order": "ferromagnetic"}, "notes_on_the_results": {"notes": ["The plasma frequency is 3.26 eV in the ab plane and 3.35 along c, with a root mean square of 3.29.", "The resistivity times λ is 14.5 × 10⁻¹⁶ Ω m² in the ab plane and 14.7 along c, with a harmonic mean of 14.6.", "The mean plasma frequency is 2.89 eV for the majority spin and 1.57 eV for the minority spin, which add in squares. In these sums the two spins have 0.27 and 0.45 states per eV and atom, with root-mean-square velocities of 3.84 and 1.62 × 10⁵ m/s. With one relaxation time, the current's spin polarisation is 54%, in favour of the majority spin."]}, "run_times": {"this_property": ["r²SCAN single point with band energies, 8 runs (14 atoms, 512 k-points, spin-polarised): from 13 s (bands at 54 k-points) to 52 s (bands at 320 k-points) on 16 vCPUs, summing to 4.2 min.", "BoltzTraP2, band interpolation and Boltzmann transport, 4 runs (14 atoms): from 6 s (18 bands, 54 irreducible k-points) to 13 s (19 bands, 768 irreducible k-points) on 4 vCPUs (AMD EPYC), summing to 35 s.", "Together these used 69 vCPU-minutes."]}}